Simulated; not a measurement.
{"property": "capture of carriers at a defect's level", "host": "monoclinic HfO₂", "formula": "HfO2", "space_group": "P2_1/c", "defect": "Sc on a site of Hf next to W on a site of Hf", "symbol": "Sc_Hf–W_Hf", "level": "(+1/0)", "series": ["Capture at the levels of Sc_Hf–W_Hf in monoclinic HfO₂", "Capture at the (+1/0) level of Sc_Hf in monoclinic HfO₂, alone and with a neighbouring defect", "Capture at the (+1/0) level of W_Hf in monoclinic HfO₂, alone and with a neighbouring defect"], "method": "Every value is calculated by DFT, and not measured, in our plane-wave PAW DFT code. Each is under its method's name: the screened hybrid HSE06; DD-r²SCAN, which is r²SCAN with a share of 1/ε∞ = 0.22 of unscreened exact exchange; the middle-range hybrid HISS; or plain r²SCAN, whose gap is too narrow. The cell has 144 sites, on r²SCAN's lattice, with one mean-value k-point and smooth cutoffs centred on 510 eV (HSE06 and HISS) and 540 eV (DD-r²SCAN and r²SCAN). Each charge's start came from a search of many sites, shapes and spins in r²SCAN and HSE06, on an earlier build. HSE06 relaxed those starts. To find two states that a downhill path joins, one charge's structure is then given the other charge and relaxed. Each method relaxed both states at those spins, and followed each along the line through the minima, with closed shells kept unpolarised. Lower electronic states were searched for at both minima's structures, and not at the other points. The points take a looser SCF tolerance than the default, which moved a test's energy by under 0.2 meV. Where the carrier leaves its orbital on the defect, the difference of the two curves is extended as a straight line. Levels have Kumagai and Oba's correction (Phys. Rev. B 89, 195205), and count from that method's own band edges. The ions beyond the cell are added, as a second vibration that a point charge displaces, to the relaxation energies, Huang–Rhys factors, light, barriers and cross-sections. Cross-sections follow Alkauskas, Yan and Van de Walle (Phys. Rev. B 90, 075202), on each method's anharmonic curves. All take HSE06's electron–phonon coupling with the bands within 26 meV of the edge, uncorrected for the cell's charge, and a point charge's Sommerfeld factor at HSE06's harmonic mean mass. That analysis is by our own code. There is no spin–orbit coupling, dispersion term, vibrational entropy or narrowing of the gap by vibrations.", "lab_check": {"result": "This kind missed most of the marks that were set before it was compared with measurements. Only its levels passed. The figures are HSE06's, mostly for Si, Ge and GaN, and no gate oxide or silicon nitride was checked.", "levels": "Passed in HSE06 and DD-r²SCAN, and missed in the other two. 55 of 57 were found, and missed by 0.13 eV on average (10% of the gap), and by up to 0.67. DD-r²SCAN's missed by 0.13, HISS's by 0.18 and r²SCAN's by 0.28. Differences within a host missed by 0.14 eV, which is 90% of their mean size, though those over 0.2 eV had the right sign in 93% of pairs. The only three in oxides (Ga₂O₃ and ZnO) were all about 0.4 eV too shallow (34 to 71% of their depth). HSE06's gaps of GaN and AlN are 8% too narrow, and the other hybrids' 5 to 16% too wide. Oxides' gaps may be further off.", "relaxation_energies": "Missed. 20 were too large by 0.17 eV on average (53% of the measured mean), as an offset and not a factor, and the other hybrids' were larger still. In GaN about 0.07 eV of that comes from how the measured ones are defined. Changes within a host were good to 28%, and those over 0.1 eV had the right sign in 96% of pairs. Ten phonon energies were 37% too low, largely as they leave out the ions beyond the cell.", "light": "Missed. All 16 energies were too low, by 0.45 eV on average (17%; DD-r²SCAN's missed by 12% and HISS's by 11%) and by up to 1.3 in ZnO, though changes over 0.2 eV within a host all had the right sign. Ten widths in GaN were within 11% on average, but their order was unreliable.", "cross_sections": "Missed badly. 30 of 44 got a value. The 16 that release under three times their relaxation energy were off by a median factor of 10, and by up to 10⁵. The other 14 were off by a median factor of about 6,000, and by up to 10¹⁰ or more, nearly all too low, as were all 7 at attractive centres.", "barriers": "Missed. The cross-sections' own had a value for only 11, which missed by 0.02 eV on average, or as much as their size. Of the 16 classical barriers on the curves, 8 were under 0.1 eV, and the rest were 0.12 to 2.3 eV. So a high barrier or a small cross-section here doesn't show that the real capture is slow."}, "known_error": "A random sample, of 69 levels of 25 defects, was repeated in HSE06 in a cell about twice as large, at one k-point. In gaps over 2 eV the levels moved by 0.3% of the gap on average, the relaxation energies by 1.5% of their mean and the barriers by 5% of theirs. In narrower gaps those were 1.3%, 7% and 27%, the last mostly in a few cases. Cross-sections typically moved under twofold, but at worst by over 10⁵ (in Ge). By the later, fuller set of those repeats, about one in nine distances between the minima, and one in seven Huang–Rhys factors, moved by 10% or more. Searching 26 crossings in all coordinates changed their barriers by about 20% of their mean, and lowered 5 by over 0.1 eV. In a small cell, VASP's HSE06 repeated 172 sums of the two relaxation energies to 0.3% of their mean in the wider gaps, and to 0.5% in the narrower. In one more it ended in another electronic state, and was 55% higher. A barrier that rests on an extended curve is rough. Searching 61 defects again, with three times the random moves, found a lower state at 7 of their 183 stable charges (4%).", "definitions": "Q is the mass-weighted distance along the straight line from the higher charge's minimum (x = 0) to the lower's (x = 1). A charge's relaxation energy is its energy at the other's structure above its own minimum. Its phonon energy is from the cell's curvature along Q about that minimum, and its Huang–Rhys factor counts the phonons in its relaxation. A barrier on the curves is the least classical energy at which the two states meet, with the carrier at its band's edge. Tunnelling or a crossing off the line can make a real activation energy far lower, and a repulsive centre's field adds to it. Marcus's is (released − λ)²/4λ, for the mean relaxation energy λ, where the two are within twofold. A capture is inverted if it releases more than the final charge's relaxation energy. Light's energies are vertical ones, between the level and that band's edge. They're given where they lie in the gap and both charges keep the carrier on the defect, and don't show that it glows. A width is at half height, for a Gaussian. It takes one vibration along the line for all those in the cell, and so is narrower than they would give wherever soft and stiff ones both take part. A cross-section is for direct capture by many phonons alone, into one final structure, and is the coefficient over √(3kT/m), with the density-of-states mass. It leaves out capture through excited or hydrogen-like states, other vibrations, Auger capture and light, so a real one can be far larger. The carrier is taken to be in its band, though many oxides trap holes by themselves. A host's atom between the sites, with an empty site beside it, has sometimes just swung aside by about 1 Å, with its bonds whole. A small v is a vacancy.", "notes_with_values_in_HSE06_unless_they_name_another_method": ["In this host HSE06 traps a hole with no defect, about 0.11 eV from its band's edge. So a defect binds one only by as much as its level is deeper than that."], "band_gap_eV": {"HSE06": 5.72, "DD-r²SCAN": 6.58, "HISS": 6.58, "r²SCAN": 4.59}, "level_above_valence_band_eV": {"HSE06": 3.05, "DD-r²SCAN": 3.38, "HISS": 3.39, "r²SCAN": 2.45}, "distance_between_the_minima_u½Å": {"HSE06": 1.58, "DD-r²SCAN": 1.62, "HISS": 1.58, "r²SCAN": 1.52}, "longest_move_of_an_atom_Å": {"HSE06": 0.13, "DD-r²SCAN": 0.13, "HISS": 0.13, "r²SCAN": 0.12}, "part_of_each_relaxation_energy_from_ions_beyond_the_cell_eV": 0.28, "states": [{"charge": 1, "net_spin_μB": 0, "structure_in_HSE06": "One Sc lies on a 7-fold site of Hf, with 7 O at 2.04 to 2.30 Å. One W lies on a 7-fold site of Hf, with 7 O at 1.84 to 2.21 Å. Those two atoms are 3.30 Å apart.", "relaxation_energy_eV": {"HSE06": 0.89, "DD-r²SCAN": 0.93, "HISS": 0.97, "r²SCAN": 0.82}, "phonon_energy_meV": {"HSE06": 46, "DD-r²SCAN": 46, "HISS": 49, "r²SCAN": 45}, "Huang_Rhys_factor": {"HSE06": 17.0, "DD-r²SCAN": 17.0, "HISS": 17.0, "r²SCAN": 15.0}}, {"charge": 0, "net_spin_μB": 1, "structure_in_HSE06": "One Sc lies on a 7-fold site of Hf, with 7 O at 2.04 to 2.31 Å. One W lies on a 7-fold site of Hf, with 7 O at 1.90 to 2.21 Å. Those two atoms are 3.26 Å apart.", "relaxation_energy_eV": {"HSE06": 0.93, "DD-r²SCAN": 0.97, "HISS": 1.01, "r²SCAN": 0.85}, "phonon_energy_meV": {"HSE06": 46, "DD-r²SCAN": 46, "HISS": 49, "r²SCAN": 45}, "Huang_Rhys_factor": {"HSE06": 17.0, "DD-r²SCAN": 18.0, "HISS": 18.0, "r²SCAN": 16.0}}], "electron_capture": {"reaction": "Sc_Hf–W_Hf(+1) + e⁻ → Sc_Hf–W_Hf(0)", "centre": "attractive", "energy_released_eV": {"HSE06": 2.67, "DD-r²SCAN": 3.2, "HISS": 3.19, "r²SCAN": 2.13}, "barrier_rests_on_an_extended_curve_in": "DD-r²SCAN", "Marcus's_barrier_eV": {"HSE06": 0.84, "DD-r²SCAN": 1.33, "HISS": 1.22, "r²SCAN": 0.5}, "emitted_light_eV": {"HSE06": 1.74, "DD-r²SCAN": 2.23, "HISS": 2.18, "r²SCAN": 1.28}, "its_width_at_0_K_eV": {"HSE06": 0.55, "DD-r²SCAN": 0.56, "HISS": 0.58, "r²SCAN": 0.53}, "absorbed_light_that_frees_the_carrier_eV": {"HSE06": 3.56, "DD-r²SCAN": 4.14, "HISS": 4.16, "r²SCAN": 2.96}, "doubts_on_the_cross_section": "An attractive centre often captures much faster through its hydrogen-like states.", "direct_multiphonon_cross_section_at_300_K_cm²": {"HSE06": 8.8e-21, "DD-r²SCAN": 4.8e-24, "HISS": 3.1e-23, "r²SCAN": 2.4e-18}, "its_range_among_the_hybrids_in_decades": 3.3, "in_HSE06": {"coupling_eV_per_u½Å": 0.021, "coupling_taken_at": "Sc_Hf–W_Hf(0)", "Sommerfeld_factor_at_300_K": 10.0, "coefficient_at_300_K_cm³_per_s": 8.2e-14, "cross_section_cm²": {"150 K": 2.9e-21, "450 K": 5.1e-20}, "its_activation_energy_near_300_K_eV": 0.09}}, "hole_capture": {"reaction": "Sc_Hf–W_Hf(0) + h⁺ → Sc_Hf–W_Hf(+1)", "centre": "neutral", "energy_released_eV": {"HSE06": 3.05, "DD-r²SCAN": 3.38, "HISS": 3.39, "r²SCAN": 2.45}, "Marcus's_barrier_eV": {"HSE06": 1.25, "DD-r²SCAN": 1.54, "HISS": 1.45, "r²SCAN": 0.78}, "emitted_light_eV": {"HSE06": 2.16, "DD-r²SCAN": 2.44, "HISS": 2.42, "r²SCAN": 1.63}, "its_width_at_0_K_eV": {"HSE06": 0.53, "DD-r²SCAN": 0.53, "HISS": 0.55, "r²SCAN": 0.51}, "absorbed_light_that_frees_the_carrier_eV": {"HSE06": 3.98, "DD-r²SCAN": 4.35, "HISS": 4.4, "r²SCAN": 3.31}, "doubts_on_the_cross_section": "In HSE06 the capture releases over three times its relaxation energy, where one vibration gives far too little, and other routes usually take over. The coupling along the line is very weak, as it is where symmetry forbids it, so other vibrations, or a band just past the edge, may carry the capture.", "direct_multiphonon_cross_section_at_300_K_cm²": {"HSE06": "under 1e-24", "DD-r²SCAN": "under 1e-24", "HISS": "under 1e-24", "r²SCAN": 4.9e-24}, "in_HSE06": {"coupling_eV_per_u½Å": 0.0018, "coupling_taken_at": "Sc_Hf–W_Hf(+1)", "Sommerfeld_factor_at_300_K": 1.0}}, "agreement_between_methods": {"the_level_lies": {"in the gap's upper half": "HSE06, DD-r²SCAN, HISS and r²SCAN"}, "the_lower_barrier_on_the_curves_is": {"the electron's": "HSE06, DD-r²SCAN, HISS and r²SCAN"}, "the_electron's_capture_is": {"inverted": "HSE06, DD-r²SCAN, HISS and r²SCAN"}, "the_hole's_capture_is": {"inverted": "HSE06, DD-r²SCAN, HISS and r²SCAN"}, "range_of_λ_among_the_hybrids_as_percent_of_its_mean": 8}, "atoms_in_HSE06": {"orbital_that_takes_the_carrier": "By Löwdin's projections at x = 0.5 and one k-point, which can make like atoms differ, it has 68% on W1 (mostly d) and 6% on O1 (mostly p), and 1% on the half of the atoms that is furthest from the defect.", "bonds_and_near_distances_that_change_most_Å_from_+1_to_0": ["Hf3–O4 2.405 → 2.264", "O4–W1 1.996 → 2.124", "Hf2–O1 2.194 → 2.101", "Hf1–O2 2.255 → 2.182", "O1–W1 1.838 → 1.901", "O2–W1 1.858 → 1.920"], "columns": "atom | place at x = 0, in Å from the defect's middle | move to x = 1, in Å | moments at x = 0 and 1, in μB | Bader charges likewise", "nearest_atoms": ["Sc1 | -1.21 0.23 -1.10 | 0.01 0.00 0.03 | 0.00 0.01 | 2.19 2.19", "W1 | 1.21 -0.23 1.10 | 0.01 0.00 -0.02 | 0.00 0.77 | 3.22 2.88", "O1 | -0.28 0.84 0.91 | -0.02 0.07 -0.03 | 0.00 0.03 | -1.19 -1.26", "O3 | 0.59 -0.79 -0.68 | -0.04 -0.06 -0.01 | 0.00 0.03 | -1.26 -1.28", "O4 | 1.86 1.15 2.39 | -0.01 0.09 0.08 | 0.00 0.03 | -1.32 -1.36", "O5 | 2.74 -1.24 0.23 | 0.03 -0.03 -0.06 | 0.00 0.01 | -1.33 -1.36", "O6 | -0.05 1.75 -1.78 | 0.01 -0.01 -0.01 | 0.00 0.00 | -1.35 -1.35", "O7 | -1.86 -1.24 -2.50 | -0.01 0.00 0.00 | 0.00 0.00 | -1.40 -1.41", "O8 | -2.69 1.36 -0.04 | -0.03 0.00 -0.01 | 0.00 0.00 | -1.41 -1.41", "O9 | 2.32 -1.20 2.69 | 0.02 0.01 -0.01 | 0.00 0.01 | -1.35 -1.36", "O10 | 2.29 1.30 -0.09 | 0.01 0.01 0.00 | 0.00 0.01 | -1.37 -1.38", "O11 | -2.28 -1.33 0.14 | -0.02 0.00 0.01 | 0.00 0.00 | -1.40 -1.40", "O12 | -2.38 1.30 -2.72 | 0.00 0.00 -0.01 | 0.00 0.00 | -1.40 -1.40", "Hf1 | 0.84 -2.37 3.75 | -0.01 0.02 -0.02 | 0.00 0.01 | 2.77 2.77", "Hf2 | -1.66 2.42 1.56 | 0.03 -0.02 -0.01 | 0.00 0.01 | 2.78 2.77", "Hf3 | 0.79 2.84 3.72 | 0.02 -0.02 -0.01 | 0.00 0.01 | 2.76 2.77"]}, "curves_in_HSE06": {"columns": "x | Q in u½Å | the cell's energy in eV above its own minimum, of Sc_Hf–W_Hf(+1) | of Sc_Hf–W_Hf(0). Brackets mark a point that the curve leaves out, as one charge's electrons are changing their state there or before it, and a dash one that wasn't obtained.", "points": ["-1.91 | -3.01 | 2.619 | –", "-1.43 | -2.25 | 1.414 | (3.893)", "-0.95 | -1.51 | 0.611 | 2.522", "-0.47 | -0.75 | 0.146 | 1.418", "0.00 | 0.00 | 0.000 | 0.647", "0.25 | 0.39 | 0.039 | 0.362", "0.50 | 0.79 | 0.155 | 0.160", "0.75 | 1.18 | 0.346 | 0.040", "1.00 | 1.58 | 0.610 | 0.000", "1.47 | 2.32 | 1.296 | 0.139", "1.97 | 3.11 | 2.315 | 0.600", "2.48 | 3.92 | 3.643 | 1.403", "3.02 | 4.76 | 5.343 | 2.608"]}, "host_crystal": {"primitive_cell_Å": ["5.1136 0.0000 -0.0068", "0.0000 5.1816 0.0000", "-0.8647 0.0000 5.2237"], "supercell_matrix": [[-1, 2, -1], [1, 2, 1], [2, -1, -1]], "nearest_image_Å": 12.4, "means_over_directions_in_r²SCAN": {"optical_permittivity": 4.55, "static_permittivity": 17.6, "mean_longitudinal_optical_phonon_meV": 83}, "masses_of_one_band_and_valley_in_HSE06": {"electron": {"density_of_states": 1.6, "harmonic_mean": 1.3}, "hole": {"density_of_states": 3.1, "harmonic_mean": 2.7}}}, "run_times": ["HSE06 relaxation and search for lower electronic states in our DFT code, 3 runs (144 atoms): 31 to 49 s each on one H100.", "HSE06 in our DFT code: both charges' relaxations, the points of both curves, and the searches for lower electronic states (144 atoms): 276 s on one H100.", "HSE06 relaxation of the perfect supercell, and band edges in the primitive cell, in our DFT code (144 atoms): 19 s on one H200.", "HSE06 electron–phonon couplings with the band edges in our DFT code (144 atoms): 169 s on one H100.", "DD-r²SCAN in our DFT code: both charges' relaxations, the points of both curves, and the searches for lower electronic states (144 atoms): 347 s on one H100.", "DD-r²SCAN relaxation of the perfect supercell, and band edges in the primitive cell, in our DFT code (144 atoms): 17 s on one H200.", "HISS in our DFT code: both charges' relaxations, the points of both curves, and the searches for lower electronic states (144 atoms): 364 s on one H100.", "HISS relaxation of the perfect supercell, and band edges in the primitive cell, in our DFT code (144 atoms): 49 s on one H200.", "r²SCAN in our DFT code: both charges' relaxations, the points of both curves, and the searches for lower electronic states (144 atoms): 1,295 s on 32 vCPUs (AMD EPYC 9755).", "r²SCAN relaxation of the perfect supercell, and band edges in the primitive cell, in our DFT code (144 atoms): 20 s on 32 vCPUs (AMD EPYC)."]}